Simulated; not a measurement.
{"formula": "BaAgSe2", "space_group": "P4/nmm", "property": "band gap", "method": {"name": "HSE06, without phonons or spin–orbit coupling", "program": "dft", "known_error": "In our tests HSE06 closed several narrow gaps, of up to 0.3 eV, and an optical one of 0.75 eV. A zero can also be false where the real crystal has a lower symmetry."}, "notes": ["The calculation keeps the crystal's symmetry, so it could miss a gap that needs orbitals or charges to order, or atoms to pair."], "structure": {"origin_choice": 2, "cell": {"a": 4.357, "c": 11.043}, "sites": [["Ag", "2a", 0.75, 0.25, 0], ["Ba", "2c", 0.25, 0.25, 0.2818], ["Se", "2b", 0.75, 0.25, 0.5], ["Se", "2c", 0.25, 0.25, 0.8452]], "relaxed_in": "r²SCAN+rVV10", "starting_structure": "a calculated one from the Alexandria database"}, "values": {"band_gap_eV": 0.0}, "ground_state": {"method": "r²SCAN+rVV10", "program": "dft", "energy_above_hull_meV_per_atom": 58, "band_gap_eV": 0.0, "magnetic_order": "none"}, "run_times": {"this_property": ["HSE06 single point with band energies (8 atoms, 72 k-points, bands at 6 k-points): 27 s on 16 vCPUs (AMD EPYC).", "HSE06 single point (8 atoms, 72 k-points): 17 s on 16 vCPUs (AMD EPYC).", "Together these used 12 vCPU-minutes."]}}